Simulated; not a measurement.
{"formula": "YRhO3", "space_group": "Pnma", "property": "surface energy and band edges", "of": {"face": "(0 1 0)", "terminations": ["O, with Rh at 0.47 Å beneath it as cut", "YO, with O at 1.43 Å beneath it as cut"]}, "method": {"name": "r²SCAN on a slab", "program": "dft"}, "notes": ["The cut breaks 20.0 Y–O (2.27 to 2.67 Å) and 6.7 Rh–O (2.04 Å) bonds per nm², for the two new faces together.", "The slab's two sides differ, so its energy and stress are their means, and any pair of numbers is in the order of the terminations.", "The slab is bare and stoichiometric. A learned potential (PET-OMat) chose its cut.", "The remaining notes are on the crystal's structure and ground state.", "In our tests on compounds of Rh, Ir, Pd, Pt or Au with oxygen or a halogen, the gap in r²SCAN was typically 30 to 50% narrower than HSE06's, which may itself be too wide."], "caution": "Some of these results are doubtful; see the notes after them.", "values": {"mean_surface_energy_J_per_m2": null, "ionisation_energy_eV": null, "electron_affinity_eV": null}, "structure": {"cell": {"a": 5.751, "b": 7.586, "c": 5.227}, "sites": [["Y", "4c", 0.0836, 0.25, 0.4705], ["Rh", "4a", 0, 0, 0], ["O", "4c", 0.4489, 0.25, 0.6317], ["O", "8d", 0.1907, 0.5615, 0.6775]], "relaxed_in": "r²SCAN", "starting_structure": "a calculated one from the Materials Project", "slab": {"atoms": 60, "thickness_A": 22.8, "surface_cell": {"a": 5.23, "b": 5.75, "gamma": 90.0}}}, "ground_state": {"method": "r²SCAN", "program": "dft", "energy_above_hull_meV_per_atom": 0, "magnetic_order": "none"}, "notes_on_the_results": {"notes": ["As cut, the slab has an electric field inside, from a polar cut or from charge that passes between its sides, and it wasn't relaxed. Another termination of this face needn't have one. Such a field tilts a slab's levels, and makes its energy depend on its thickness. So its figures are unreliable, and none is given as a value."], "on_the_method": {"known_error": "None applies, since it gives no value."}}, "run_times": {"this_property": ["The learned potential PET-OMat, first guess at the structure, which DFT may not use (20 atoms): 17 s on 4 vCPUs (AMD EPYC).", "The learned potential PET-OMat, screening and relaxations of candidate slabs, 4 runs (at most 128 atoms): from 1.7 min (1 face) to 13 min (14 faces) on 16 vCPUs (AMD EPYC), summing to 20 min.", "r²SCAN relaxation in a fixed cell, 6 runs (cell with vacuum): from 15 s (40 atoms, 9 k-points, 6 steps) to 42 s (40 atoms, 12 k-points, 6 steps) on 16 vCPUs, summing to 2.7 min.", "r²SCAN single point, 8 runs (cell with vacuum): from 18 s (40 atoms, 20 k-points) to 2.0 min (60 atoms, 110 k-points) on 16 vCPUs (AMD EPYC), summing to 4.8 min.", "r²SCAN single point, 5 runs: from 20 s (20 atoms, 150 k-points) to 71 s (40 atoms, 12 k-points, cell with vacuum) on 4 vCPUs, summing to 3.2 min.", "r²SCAN single point, 2 runs (20 atoms): 19 s (144 k-points) and 30 s (140 k-points) on 4 vCPUs (Intel Xeon).", "r²SCAN single point (20 atoms, 990 k-points): 25 s on 16 vCPUs (AMD EPYC).", "r²SCAN single point with band energies, 3 runs (60 atoms, cell with vacuum): from 43 s (24 k-points, bands at 22 k-points) to 52 s (20 k-points, bands at 22 k-points) on 16 vCPUs (AMD EPYC), summing to 2.4 min.", "r²SCAN single point with band energies, 2 runs (20 atoms, bands at 1 k-point): 13 s (36 k-points) and 20 s (90 k-points) on 4 vCPUs (Intel Xeon).", "HSE06 single point with band energies (20 atoms, 90 k-points, bands at 3 k-points): 33 s on 16 vCPUs (AMD EPYC).", "HSE06 single point, 3 runs (40 atoms, cell with vacuum): from 55 s (9 k-points) to 4.1 min (12 k-points) on 16 vCPUs, summing to 6.7 min.", "Together these used 10 vCPU-hours.", "These runs were for 4 cuts of its faces together."]}}